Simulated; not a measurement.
{"property": "core-level binding energies and their shifts (XPS)", "surface": "bare AlN(10-10)", "species": "Ru(EtCp)2 (bis(ethylcyclopentadienyl)ruthenium), adsorbed whole. Its Ru is bonded to 1 Al of the surface; 1 of its C is bonded to 1 N of the surface.", "structure_from": "r²SCAN+rVV10 in our DFT code relaxed it, after a search with a learned potential. It's the lowest structure found in which the adsorbate stays whole, and its reactions, which may lead lower, weren't searched for. In that functional it lies at -1.57 eV from the clean slab and the free adsorbate.", "series": ["Core levels after adsorption of compounds of Ru on bare AlN(10-10), changing the ligands", "Core levels after adsorption of Ru(EtCp)2 on the bare nonpolar faces of hexagonal semiconductors, changing the compound"], "slab": "The slab was cut from the bulk crystal, with 4 bilayers and a bare, relaxed back. The lowest 2 are held. Its pattern was then repeated in a wider cell. Here its cell has 88 Al, 88 N, Ru, 14 C and 18 H in all, on 1.70 nm², which makes 0.59 of the added species per nm².", "definition": "A binding energy is the energy that takes one electron out of that atom's core shell, with the other electrons relaxed and the nuclei held, as in the main line of an X-ray photoelectron spectrum (XPS). It counts from the clean face's vacuum level, with the substrate's own lines held where they are on the clean face, as spectra are aligned in practice. A measured spectrum counts from the sample's Fermi level, and so lies several eV lower, so it's the distances between the lines here, the substrate's included, that compare with one. A shift is this line less the other, so that a positive one is a higher binding energy. Its initial-state part is the change in the depth of the shell's Kohn–Sham level without a hole, and its final-state part is the rest, which is negative where the hole is better screened. Satellites, multiplets and vibrations are left out.", "method": "Plane-wave PAW DFT in VASP 6.6.1, in r²SCAN, HSE06 and PBEsol, all on that one structure, with a cutoff of 450 eV, real-space projectors, Gaussian smearing of 0.05 eV, the Γ point, and the Coulomb kernel cut off across the vacuum. The PAW files are Al_GW, N_GW, Ru, C and H. Each energy is the difference of two self-consistent total energies, with and without the hole (ΔSCF). The hole is spherical and has no spin, and the rest of the core is frozen. The runs have no spin. The electron leaves the slab. Our own classical correction turns the thin slab, with a hole in every cell, into a thick solid with one hole. It treats the hole as a charge in a layered dielectric (after Komsa and Pasquarello, Phys. Rev. Lett. 110, 095505, 2013), whose permittivity is the slab's own answer to a field in r²SCAN. With a hole the bands' fillings are held, with few or no empty bands, so VASP's warnings of too few bands and of their order are expected. The energy is minimised until a step gains under 3 meV, or for at most 16 steps (twice, if those still gain over 30), in PBEsol from the ground state's orbitals, and then in each other functional from the last one's. That aims at the state which grows out of the ground state, though where the hole pulls an empty level down, electrons can drift into it. Charges are Bader's, from critic2, and count the hole's own. They're only a rough guide to a shift, since a hole makes its atom's basin swell, and the border between two atoms of one element moves easily. So a species' gain of Bader electrons overstates what the hole draws from the slab, most of all where its atom is bonded to the surface. A bond here is a distance within about 0.4 Å of the sum of two covalent radii.", "scale": "The calculation gives only differences, so each functional is made to match one measured line of each element, which no shift depends on: Ru 3d5/2 at 280 eV from the Fermi level in ruthenium (as given by the X-Ray Data Booklet), with HSE06 made to match r²SCAN on RuCp2 gas instead; C 1s at 290.84 eV in CH4 gas (as given by Wang and Chong, 2025); Al 2p3/2 at 72.7 eV from the Fermi level in aluminium (as given by Preobrajenski et al., 2021), with HSE06 made to match r²SCAN on AlCl3 gas instead; N 1s at 405.52 eV in NH3 gas (as given by Jana and Herbert, 2023). ", "known_errors": "Our lab check was on OH, water and small molecules on oxides, half of them on TiO₂. r²SCAN missed 14 measured shifts between two lines of one element in one sample by 0.30 eV on average, or 11% of their mean size (HSE06 by 0.31 eV and PBEsol by 0.29 eV), and by 1.1 at most, and had the right sign in 14 of the 14 of 0.2 eV or more. It missed 4 distances between lines of unlike elements by 0.34 eV on average, or 0.16% (HSE06 by 0.26 eV and PBEsol by 0.53 eV), and by 0.5 at most. That met our own marks. It had no case like this one, with such a species on this sort of substrate, so these values' errors may be larger. A transition metal's own line in a compound is less sure: r²SCAN missed 6 measured shifts of Ti, Cr, Fe and Co between gases by 0.45 eV on average, or 18% (HSE06 by 0.30 eV). The scale of Ru and Al is set in a metallic crystal, and carries over to other materials less well. On such scales r²SCAN's binding energies of gases were off from measurements by -0.1 to +0.1 eV for Sn, -1.2 to -0.3 eV for Ti, -1.1 to -0.3 eV for Cr, +0.3 to +0.4 eV for Fe and +0.2 to +0.9 eV for Co (at most 0.3%), and no other element was tested. A distance between such a line and another element's has that error too, and shifts between like compounds should be surer. On the molecules by which we chose the PAW files, r²SCAN's shifts differed on average from those of all-electron PySCF, whose whole core relaxes, by 0.34 eV for Ru (5%; 3 molecules; 0.07 eV in the final-state part alone), 0.05 eV for C (1%; 10 molecules; 0.03 eV in the final-state part alone), 0.15 eV for Al (6%; 6 molecules; 0.09 eV in the final-state part alone) and 0.04 eV for N (1%; 8 molecules; 0.02 eV in the final-state part alone). In tests on a few insulators and semiconductors, a line moved by 0.03 eV on average and 0.16 at most with the holes twice as far apart, at the same coverage (21 holes, in PBEsol); by 0.03 eV on average and 0.10 at most with a thicker slab (9 holes, in PBEsol); by 0.01 eV on average and 0.08 at most with a finer k-mesh (15 holes, in PBEsol); by 0.03 eV on average and 0.13 at most with a cutoff of 600 eV and exact projectors (9 holes, in r²SCAN). Between our thin slabs of one compound, the distance of the substrate's own lines from each other varies by up to about 0.4 eV (0.7 in SrTiO₃). No shift of a surface species from a free molecule was checked against measurements, and such a one also has the error of the face's vacuum level. The lines are for this coverage, and include the field of the species in the other cells. In three PBEsol tests outside metals, a quarter of the coverage moved a line by 0.14 to 0.37 eV, or 14 to 27% of the species' change to the vacuum level. A line also depends on its structure: bonds 0.02 Å shorter moved one molecule's Hf 4f by 0.22 eV.", "doubts_on_the_structure": ["It counts as whole, but has 1 Ru–C bond stretched by over 18%, and so has gone part of the way to a reaction."], "substrate": {"about": "Its own lines are of a hole on one atom near the clean slab's middle, which is only 4 Å under its outermost atoms, moved by their initial-state shifts to the mean of that element's atoms there.", "binding_energy_eV": {"Al 2p3/2": {"r²SCAN": 77.53, "HSE06": 77.4, "PBEsol": 77.48}, "N 1s": {"r²SCAN": 401.11, "HSE06": 401.12, "PBEsol": 401.35}}, "electronic_permittivity_in_the_slab's_middle_in_r²SCAN": 4.3, "change_of_the_vacuum_level_from_the_clean_face's_in_r²SCAN_eV": -0.61}, "lines": [{"line": "Ru 3d5/2", "atom": "Ru1", "which_is": "Ru in Ru(EtCp)2, bonded to 9 C, and to Al of the surface", "atoms_like_it_with_itself": 1, "bond_lengths_ang": {"C": "2.15 to 2.23", "surface Al": [2.63]}, "height_over_the_clean_face's_outermost_heavy_atom_ang": 2.9, "binding_energy_eV": {"r²SCAN": 285.03, "HSE06": 284.95, "PBEsol": 284.96}, "shifts": [{"from": "free Ru(EtCp)2's Ru bonded to 10 C", "eV": {"r²SCAN": -0.45, "HSE06": -0.54, "PBEsol": -0.47}, "initial-state_part_in_r²SCAN_eV": 0.88, "final-state_part_in_r²SCAN_eV": -1.33}], "in_r²SCAN": {"bader_charge_without_and_with_the_hole_e": [0.11, -0.07], "species'_gain_of_bader_electrons_with_the_hole": 0.25, "correction_for_the_hole's_images_already_included_eV": 2.38}}, {"line": "C 1s", "atom": "C2", "which_is": "C in Ru(EtCp)2, bonded to H and 2 C, and to N of the surface", "atoms_like_it_with_itself": 1, "bond_lengths_ang": {"H": [1.2], "C": [1.51, 1.51], "surface N": [1.47]}, "height_over_the_clean_face's_outermost_heavy_atom_ang": 1.4, "binding_energy_eV": {"r²SCAN": 290.73, "HSE06": 290.82, "PBEsol": 290.79}, "shifts": [{"from": "free Ru(EtCp)2's C bonded to H, 2 C and Ru (the one at 289.87 eV in r²SCAN, 1.43, 1.43 and 2.18 Å from its heavy neighbours)", "eV": {"r²SCAN": 0.86, "HSE06": 0.87, "PBEsol": 0.79}, "initial-state_part_in_r²SCAN_eV": 1.96, "final-state_part_in_r²SCAN_eV": -1.1}], "in_r²SCAN": {"bader_charge_without_and_with_the_hole_e": [0.36, -0.72], "species'_gain_of_bader_electrons_with_the_hole": 0.66, "correction_for_the_hole's_images_already_included_eV": 2.28}}, {"line": "C 1s", "atom": "C3", "which_is": "C in Ru(EtCp)2, bonded to H, 2 C and Ru", "atoms_like_it_with_itself": 7, "bond_lengths_ang": {"H": [1.08], "C": [1.42, 1.43], "Ru": [2.15]}, "height_over_the_clean_face's_outermost_heavy_atom_ang": 3.7, "binding_energy_eV": {"r²SCAN": 289.36, "HSE06": 289.39, "PBEsol": 289.5}, "shifts": [{"from": "free Ru(EtCp)2's C bonded to H, 2 C and Ru (the mean of 7 such atoms, at 289.81 eV in r²SCAN, which lie from 289.76 to 289.88)", "eV": {"r²SCAN": -0.45, "HSE06": -0.5, "PBEsol": -0.45}, "initial-state_part_in_r²SCAN_eV": 0.57, "final-state_part_in_r²SCAN_eV": -1.02}], "in_r²SCAN": {"bader_charge_without_and_with_the_hole_e": [-0.15, -1.23], "species'_gain_of_bader_electrons_with_the_hole": 0.24, "range_of_the_like_atoms'_initial-state_shifts_from_this_one_eV": [-0.51, 0.18], "correction_for_the_hole's_images_already_included_eV": 2.46}}, {"line": "C 1s", "atom": "C4", "which_is": "C in Ru(EtCp)2, bonded to 3 C and Ru", "atoms_like_it_with_itself": 2, "bond_lengths_ang": {"C": [1.43, 1.43, 1.5], "Ru": [2.16]}, "height_over_the_clean_face's_outermost_heavy_atom_ang": 3.7, "binding_energy_eV": {"r²SCAN": 289.55, "HSE06": 289.59, "PBEsol": 289.72}, "shifts": [{"from": "free Ru(EtCp)2's C bonded to 3 C and Ru", "eV": {"r²SCAN": -0.41, "HSE06": -0.46, "PBEsol": -0.41}, "initial-state_part_in_r²SCAN_eV": 0.62, "final-state_part_in_r²SCAN_eV": -1.03}], "in_r²SCAN": {"bader_charge_without_and_with_the_hole_e": [-0.17, -1.22], "species'_gain_of_bader_electrons_with_the_hole": 0.24, "correction_for_the_hole's_images_already_included_eV": 2.46}}, {"line": "C 1s", "atom": "C5", "which_is": "C in Ru(EtCp)2, bonded to 3 H and C", "atoms_like_it_with_itself": 2, "bond_lengths_ang": {"H": [1.09, 1.09, 1.09], "C": [1.52]}, "height_over_the_clean_face's_outermost_heavy_atom_ang": 6.2, "binding_energy_eV": {"r²SCAN": 290.31, "HSE06": 290.29, "PBEsol": 290.32}, "shifts": [{"from": "free Ru(EtCp)2's C bonded to 3 H and C", "eV": {"r²SCAN": 0.03, "HSE06": 0.0, "PBEsol": 0.03}, "initial-state_part_in_r²SCAN_eV": 0.72, "final-state_part_in_r²SCAN_eV": -0.69}], "in_r²SCAN": {"bader_charge_without_and_with_the_hole_e": [0.0, -1.11], "species'_gain_of_bader_electrons_with_the_hole": 0.18, "range_of_the_like_atoms'_initial-state_shifts_from_this_one_eV": [0.0, 0.24], "correction_for_the_hole's_images_already_included_eV": 2.77}}, {"line": "C 1s", "atom": "C6", "which_is": "C in Ru(EtCp)2, bonded to 2 H and 2 C", "atoms_like_it_with_itself": 2, "bond_lengths_ang": {"H": [1.09, 1.1], "C": [1.5, 1.52]}, "height_over_the_clean_face's_outermost_heavy_atom_ang": 4.9, "binding_energy_eV": {"r²SCAN": 290.28, "HSE06": 290.27, "PBEsol": 290.32}, "shifts": [{"from": "free Ru(EtCp)2's C bonded to 2 H and 2 C", "eV": {"r²SCAN": -0.15, "HSE06": -0.19, "PBEsol": -0.16}, "initial-state_part_in_r²SCAN_eV": 0.68, "final-state_part_in_r²SCAN_eV": -0.83}], "in_r²SCAN": {"bader_charge_without_and_with_the_hole_e": [0.05, -1.11], "species'_gain_of_bader_electrons_with_the_hole": 0.19, "range_of_the_like_atoms'_initial-state_shifts_from_this_one_eV": [0.0, 0.15], "correction_for_the_hole's_images_already_included_eV": 2.64}}, {"line": "Al 2p3/2", "atom": "Al7", "which_is": "surface Al bonded to 3 N, and to Ru of the species", "atoms_like_it_with_itself": 1, "bond_lengths_ang": {"N": [1.93, 1.94, 1.94], "species Ru": [2.63]}, "height_over_the_clean_face's_outermost_heavy_atom_ang": 0.3, "binding_energy_eV": {"r²SCAN": 77.71, "HSE06": 77.63, "PBEsol": 77.7}, "shifts": [{"from": "the substrate's own line", "eV": {"r²SCAN": 0.17, "HSE06": 0.22, "PBEsol": 0.22}, "initial-state_part_in_r²SCAN_eV": 0.57, "final-state_part_in_r²SCAN_eV": -0.4}], "in_r²SCAN": {"bader_charge_without_and_with_the_hole_e": [2.24, 1.91], "correction_for_the_hole's_images_already_included_eV": 2.23}}, {"line": "N 1s", "atom": "N8", "which_is": "surface N bonded to 3 Al, and to C of the species", "atoms_like_it_with_itself": 1, "bond_lengths_ang": {"Al": [1.9, 1.9, 1.94], "species C": [1.47]}, "height_over_the_clean_face's_outermost_heavy_atom_ang": 0.0, "binding_energy_eV": {"r²SCAN": 401.89, "HSE06": 401.91, "PBEsol": 402.11}, "shifts": [{"from": "the substrate's own line", "eV": {"r²SCAN": 0.78, "HSE06": 0.79, "PBEsol": 0.76}, "initial-state_part_in_r²SCAN_eV": 0.51, "final-state_part_in_r²SCAN_eV": 0.27}], "in_r²SCAN": {"bader_charge_without_and_with_the_hole_e": [-1.93, -1.55], "correction_for_the_hole's_images_already_included_eV": 2.2}}], "agreement_of_the_functionals": {"shifts_whose_sign_they_agree_on": 7, "shifts_whose_sign_they_disagree_on": 0, "other_shifts_within_0.1_eV_of_zero_in_one_or_more": 1, "their_mean_span": "0.05 eV, or 13% of the shifts' mean size"}, "clean_face's_top_atoms'_binding_energies_in_r²SCAN_eV": ["N bonded to 3 Al, 0.0 Å deep: 400.17", "Al bonded to 3 N, 0.2 Å deep: 78.31", "Al bonded to 4 N, 0.8 Å deep: 77.14", "N bonded to 4 Al, 0.8 Å deep: 401.69"], "structure": {"about": "In Å, with z along the outward normal. The atoms with lines are numbered, and the rest of the species and the slab's nearest atoms follow.", "cell_ang": [[13.624, 0.0, 0.0], [-4.855, 12.462, 0.0], [0.0, 0.0, 26.0]], "atoms": ["Ru1 0.00 0.00 0.00", "C2 -1.55 -1.64 -1.46", "C3 -0.75 -1.86 0.77", "C4 -1.80 -0.88 0.79", "C5 -2.10 -0.96 3.31", "C6 -2.58 -0.40 1.98", "Al7 0.19 0.04 -2.63", "N8 -1.20 -1.29 -2.85", "C 1.06 1.92 -0.28", "C 0.16 2.05 0.82", "C -0.95 3.06 0.94", "C -1.72 3.28 -0.36", "C 0.59 1.12 1.81", "C 1.74 0.42 1.33", "C 2.03 0.91 0.03", "H 1.09 2.56 -1.14", "H -1.63 2.75 1.74", "H -0.52 4.02 1.25", "H -1.03 3.61 -1.14", "H -2.48 4.06 -0.24", "H -2.24 2.35 -0.63", "H 0.11 0.97 2.77", "H 2.28 -0.35 1.86", "H 2.86 0.63 -0.60", "C -2.05 -0.53 -0.58", "C -0.40 -2.09 -0.59", "H -0.30 -2.32 1.64", "H -2.58 0.69 1.99", "H -3.63 -0.69 1.83", "H -1.05 -0.73 3.49", "H -2.20 -2.04 3.34", "H -2.68 -0.54 4.13", "H -2.84 0.14 -0.89", "H -2.38 -2.51 -1.52", "H 0.30 -2.85 -0.91", "Al -2.67 -0.47 -3.73", "Al -0.48 -2.80 -3.74", "N -0.38 1.56 -3.67", "N 1.67 -0.64 -3.67", "Al -3.45 -3.40 -3.00", "N 0.99 -3.50 -2.93", "N -3.27 1.03 -2.92", "N 2.51 2.19 -2.93", "N 0.38 4.43 -2.89", "Al -1.96 2.23 -3.01", "Al 0.99 2.88 -3.68", "N -1.89 -4.07 -3.75", "N -4.02 -1.79 -3.74", "Al -1.11 5.16 -3.65", "N 4.59 -0.09 -2.88", "N -2.49 3.86 -3.71", "Al 2.25 -2.27 -3.08", "Al 3.09 0.63 -3.65", "N -2.20 -0.12 -5.53", "N -0.10 -2.36 -5.53", "Al -0.81 1.17 -5.51", "Al 1.27 -1.05 -5.52", "Al -4.10 4.49 -3.09", "Al 3.78 3.38 -3.12"]}, "run_times": ["the ground state of a slab in VASP, in PBEsol and then r²SCAN and then HSE06, with its answer to a field (209 atoms): 3,018 s on 16 vCPUs (Intel Xeon).", "a core hole of a slab in VASP, in PBEsol and then r²SCAN and then HSE06, 8 runs (209 atoms): 1,193 to 1,786 s each on 16 vCPUs (AMD EPYC, Intel Xeon)."]}